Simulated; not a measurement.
{"formula": "NdScSi", "space_group": "I4/mmm", "property": "relaxed structure and formation energy", "method": {"name": "r²SCAN", "program": "our DFT code", "known_error": "On compounds of trivalent lanthanides with 4f in the core in our tests, it missed measured volumes by 1.5% and five formation enthalpies by 0.1 eV per atom on average. Its competing phases and elements may have used one too. Put on one zero, their energies agreed within 0.13 meV per atom in nine of ten, but about one magnetic run in fifty ended in another state."}, "notes": ["A learned potential took the relaxation's first steps, and DFT finished it. No distortion of lower symmetry was looked for, except any that an order of spins or orbitals brings, so the crystal may be unstable against one.", "The hull is built from a list of measured and predicted phases of these elements, in the same method. Most of those were relaxed by a learned potential and then loosely by DFT, which in a few left the potential's cell as it was.", "The states at the Fermi level are averaged over about 0.1 eV.", "Our list of phases has no other structure of this formula, so none was compared.", "Nd is calculated as trivalent, with its 4f electrons held in the core, so their moment and levels are left out. Its PAW file is pslibrary's, regenerated with an added f projector that was set by agreement with VASP.", "Holding 4f in the core leaves false steps in formation energy from one lanthanide to the next. The energy above the hull mostly cancels these steps. A frozen 4f shell overstates the lanthanides' contraction. In our r²SCAN tests against measured cells, insulators' volumes were typically 2% too large with Pr or Nd and 1 to 2% too small with Dy to Tm, against 0.5% too large with Y, La or Lu.", "r²SCAN can give a metal moments that are too large, or that the real one lacks, and can choose the wrong order."], "structure": {"cell": {"a": 4.295, "c": 15.926}, "sites": [["Nd", "4e", 0, 0, 0.1775], ["Sc", "4c", 0, 0.5, 0], ["Si", "4e", 0, 0, 0.379]], "relaxed_in": "r²SCAN", "before_relaxation": {"source": "a calculated one from the Materials Project", "space_group": "I4/mmm", "cell": {"a": 4.288, "c": 15.877}, "sites": [["Nd", "4e", 0, 0, 0.1769], ["Sc", "4c", 0, 0.5, 0], ["Si", "4e", 0, 0, 0.3786]]}}, "values": {"formation_energy_eV_per_atom": -0.71, "energy_above_hull_meV_per_atom": 0, "band_gap_eV": 0.0, "states_at_fermi_level_per_eV_per_atom": 0.51, "unenhanced_sommerfeld_coefficient_mJ_per_K2_per_mol_of_atoms": 1.21, "density_g_per_cm3": 4.91, "volume_Å3_per_atom": 24.49, "magnetic_order_without_4f_moments": "ferromagnetic", "kind_of_order_is_decided_in_this_method": true, "net_moment_without_4f_moments_μB_per_formula_unit": 0.99, "dimensions_of_bonding": 3, "is_polar": false, "nearest_neighbours_Å": {"Sc–Si": 2.89, "Nd–Si": 3.17}, "neighbours": {"Nd": "5 Si (4 at 3.17 and 1 at 3.21 Å), 4 Sc at 3.55 Å and 4 Nd at 3.82 Å", "Sc": "4 Si at 2.89 Å, 4 Sc at 3.04 Å and 4 Nd at 3.55 Å", "Si": "4 Sc at 2.89 Å and 5 Nd (4 at 3.17 and 1 at 3.21 Å)"}, "shortest_distances_of_other_pairs_Å": {"Si–Si": 3.86}, "lowest_mixture_of_other_formulas": [{"formula": "Nd2ScSi2", "space_group": "P4/mbm", "share_of_atoms": 0.476, "formation_energy_eV_per_atom": -0.778, "structure_is_from": "the Materials Project"}, {"formula": "Sc5Si3", "space_group": "P6_3/mcm", "share_of_atoms": 0.381, "formation_energy_eV_per_atom": -0.81, "structure_is_from": "the Materials Project"}, {"formula": "Nd", "share_of_atoms": 0.143}], "energy_above_that_mixture_meV_per_atom": -31}, "measured": ["The measured magnetic order is ferromagnetic, by neutron diffraction, at low temperature (Mahon et al., Inorganic Chemistry, 2019). The calculation holds the 4f electrons of Nd in the core, and so leaves out their moments.", "The measured Curie temperature is about 171 K, by magnetisation measurements (Mahon et al., Inorganic Chemistry, 2019). The calculation holds the 4f electrons of Nd in the core, and so leaves out their moments.", "A real order can be non-collinear, or repeat over a longer distance than any of the few arrangements that are calculated."], "notes_on_the_results": {"notes": ["The formation energy is relative to double hcp Nd, hcp Sc (ferromagnetic in r²SCAN, unlike the real metal; the moments lower it by about 40 meV per atom) and diamond Si.", "The relaxed crystal is itself among the listed phases, one from the Materials Project, and the Materials Project or the COD lists a sample in its space group."]}, "run_times": {"relaxation_and_ground_state": ["The learned potential PET-OMat, first guess at the structure, which DFT may not use (6 atoms): 8 s on 4 vCPUs (AMD EPYC).", "Our DFT code, r²SCAN single point, 12 runs: from 9 s (6 atoms, 400 k-points, light settings) to 38 s (6 atoms, 400 k-points, spin-polarised, light settings) on 4 vCPUs (AMD EPYC), summing to 4.2 min.", "Our DFT code, r²SCAN single point, 4 runs (12 atoms, spin-polarised): from 13 s (200 k-points, light settings) to 27 s (288 k-points, light settings) on 16 vCPUs, summing to 72 s.", "Our DFT code, r²SCAN relaxation, 2 runs (spin-polarised, 4 steps): 9 s (6 atoms, 243 k-points) and 16 s (12 atoms, 144 k-points) on 16 vCPUs (AMD EPYC).", "Our DFT code, r²SCAN single point with band energies (6 atoms, 576 k-points, bands at 172 k-points, spin-polarised): 18 s on 16 vCPUs (AMD EPYC).", "Together these used 48 vCPU-minutes."]}}